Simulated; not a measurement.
{"formula": "Ni3Cu", "space_group": "Pm-3m", "property": "dilute substitutional solute", "of": {"solute": "Se"}, "method": {"name": "r²SCAN supercell, relaxed in a fixed cell and corrected for its strain", "program": "dft", "known_error": "In pure non-magnetic metals, plain r²SCAN missed 22 measured heats of solution by 0.13 eV on average and up to 0.5, 32 changes of volume by 0.6 Å³ and up to 3.8, with transition metals' the worst, and 18 bindings with a vacancy by 0.07 eV and up to 0.2, and all three heats at saturation were 0.3 to 0.7 eV too high; no compound was checked; no magnet was checked in this functional."}, "notes": ["One atom of Se took the place of one of Cu or Ni in a ferromagnetic supercell of 64 atoms that repeats every 9.9 Å, and the atoms were relaxed in the fixed cell. Each of two unlike sites was calculated.", "No site between the atoms was calculated. Each relaxation kept its starting symmetry, so a lower form with less would have been missed. Zero-point motion and the entropy of vibrations are left out.", "The remaining notes are on the crystal's structure and ground state.", "r²SCAN can give a metal moments that are too large, or that the real one lacks, and can choose the wrong order."], "caution": "The crystal's structure or ground state is in some doubt; see the notes after the results.", "structure": {"cell": {"a": 3.497}, "sites": [["Ni", "3c", 0, 0.5, 0.5], ["Cu", "1a", 0, 0, 0]], "relaxed_in": "r²SCAN", "starting_structure": "an ordered model of a disordered alloy, made by putting other elements into a structure from the Materials Project or the Crystallography Open Database and relaxing it with the learned potential PET-OMat"}, "values": {"replaces": "Cu", "heat_of_solution_from_its_element_eV": 0.25, "chemical_potential_of_the_replaced_atom_for_that_heat_from_its_element_eV": 0.0, "heat_of_solution_at_saturation_eV": 0.97, "change_of_volume_Å3_per_solute_atom": 3.8}, "ground_state": {"method": "r²SCAN", "program": "dft", "energy_above_hull_meV_per_atom": 54, "magnetic_order": "ferromagnetic"}, "notes_on_the_results": {"notes": ["Its heat of solution on Cu is 0.25 eV, counted from trigonal Se (space group P3_121). That is for the growth of the host that favours the solute most, with a chemical potential, counted from the element at 0 K, of 0.00 eV for Cu, in equilibrium with elemental Ni. It would be 0.48 eV on Ni, in the growth that favours each. At saturation the heat on Cu is 0.97 eV, with chemical potentials, counted from the elements at 0 K, of −0.72 eV for Se and 0.00 eV for Cu, in equilibrium with elemental Ni and solid Ni₃Se₂ from the Materials Project. The higher that is, the less dissolves. The host lies 54 meV per atom above its competing phases, which set the chemical potentials. Its own atoms' are on average that much higher, and one element's may be several times that, which would shift the heats.", "Relaxing moves the nearest atoms: 12 Ni by 0.03 Å outwards on average. By the cell's stress and the host's bulk modulus, each atom of Se would swell the crystal by 3.8 Å³, or 35% of a mean atom's volume. The Se has next to no moment. It changes the crystal's net moment by −0.89 μB.", "The remaining notes are on the crystal's structure and ground state.", "Another structure of this formula, one from Alexandria in space group R-3m, lies 28 meV per atom below the crystal."]}, "run_times": {"this_property": ["Choice of a supercell: 2 s on 16 vCPUs (Intel Xeon).", "r²SCAN single point, 3 runs (4 atoms, 3,456 k-points, spin-polarised): 11 to 12 s each on 4 vCPUs, summing to 35 s.", "r²SCAN single point, 2 runs (64 atoms, 6×6×6 k-mesh, spin-polarised): 2.5 to 4.3 min each on 16 vCPUs (AMD EPYC).", "r²SCAN relaxation in a fixed cell, 4 runs (64 atoms, 3×3×3 k-mesh, spin-polarised): from 48 s (4 steps) to 73 s (5 steps) on 16 vCPUs (AMD EPYC), summing to 4.2 min.", "Together these used 3.0 vCPU-hours.", "Its runs, timed or not, include those on the perfect crystal, but not any shared ones behind its elements' energies and its competing phases."]}}